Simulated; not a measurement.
{"material": "I4/mmm In(101) on R-3 CaSnF₆(01-12)", "family": "metals on semiconductors and insulators", "design": {"substrate": "CaSnF6", "film": "In", "fit": 1}, "method": "One abrupt interface between two stoichiometric slabs in vacuum, at 0 K, with the film strained to the substrate. Indices are on the axes of each space group's standard setting. Each crystal was relaxed beforehand in r²SCAN+rVV10 in VASP. The learned potential PET-MAD ranked its faces and endings, and with D3 chose the arrangement, and but for magnetic metals and some other magnets set the film's thinning and inner displacements and each slab's far face, which DFT holds as they are. r²SCAN+rVV10 in our DFT code (PAW, 480 eV, dipole correction) relaxed up to 6 Å on each side of the interface, and the same atoms of each slab alone, for up to three pairs of endings. The values are those of the pair with the highest work of separation less the cost of its two cuts, which is the potential's less what the bare slabs gain in DFT. Band edges are those of the unstrained bulk crystals in HSE06, plus any spin–orbit shift from r²SCAN in VASP, lined up by the atoms' potentials in each slab's middle, and followed to the interface along any field there.", "check_against_measurements": {"summary": "The barriers were compared with published measurements on 249 pairs, whatever face was measured and with a pair's two barriers related by its measured gap, and were 0.45 eV off for electrons and 0.53 for holes (root mean square), with the largest misses on wide gaps. Their differences between two substrates under one metal beat predicting none, though for electrons only narrowly without the gaps of over 5 eV, but those between two metals on one substrate didn't: they were 0.44 eV off against 0.38, though 70% of those measured at 0.2 eV or more had the right sign. The works were compared with those of 62 pairs, mostly from liquid drops on ceramics or glass and then raised by 28% (the median by which the solid metals' calculated surface energies exceed their liquids' measured surface tensions), and were 0.76 J/m² too high on average, most of all on nitrides, SiC and diamond, and their differences were worse than predicting none (1.04 against 0.54 J/m²). The dipole is unchecked. Where two metals' barriers were calculated to differ by 0.65 eV or more, the measured difference was typically a third of that, so a ranking of metals is the calculation's, and may not hold in real contacts. The 25 electron barriers that were calculated at 0.6 eV or less, with 1.5 eV or more for holes, were 0.5 eV too low on average. About a fifth of the library was added after this comparison: most of its magnets, ordered alloys and semimetals, every crystal of over 24 atoms, and those with Pr, Nd or a noble gas. Eleven electron barriers with those metals, seven of them Cr's, were then 0.77 eV off, or 0.43 without Cr on BN, which was 2.2 eV too low. Three more were stopped unfinished.", "properties": {"electron barrier": {"bar": "missed, with an error in a change of substrate of 0.63 eV, against a bar of 0.40 and 1.31 for predicting no change", "least_change_taken_as_resolved": "0.65 eV"}, "hole barrier": {"bar": "missed, with an error in a change of substrate of 0.80 eV, against a bar of 0.40 and 1.71 for predicting no change", "least_change_taken_as_resolved": "0.8 eV"}}, "failed": {"a barrier's change between two metals on one substrate": "an error of 0.44 eV, against a bar of 0.40 and 0.38 for predicting no change", "work of separation": "an error in a change of 1.04 J/m², against a bar of 0.45 and 0.54 for predicting no change"}}, "warnings": ["Nothing tests how far the two crystals would react in time, or whether this interface could be grown. Other faces, endings or oxygen contents can give very different values."], "caution": "Some of these results are doubtful; see the notes after them.", "substrate": {"formula": "CaSnF6", "space_group": "R-3", "face": "(01-12)", "cells_in_the_ending": 1, "outer_planes_before_relaxing": "F, F₂ at 1.2 Å, CaSn at 1.8 Å, F₂ at 2.4 Å (the cut goes through a plane of F₂, and leaves it partly filled, with F)", "on_the_relaxed_bare_face": "each element's outermost atom lies at a depth of 0.0 Å for F, 1.3 Å for Ca and 1.4 Å for Sn", "hse06_gap_eV": 7.97, "r2scan_rvv10_gap_without_spin_orbit_coupling_eV": 6.47, "spin_orbit_coupling_included": true, "bare_ionisation_energy_eV": 10.76, "bare_electron_affinity_eV": 2.79}, "film": {"formula": "In", "space_group": "I4/mmm", "face": "(101)", "cells_in_the_ending": 1, "outer_planes_before_relaxing": "In, In at 2.7 Å", "note": "The lattice lengths are the unstrained crystal's, and the bare levels the strained film's.", "bare_work_function_eV": 3.95}, "fit": "6 cells of In(101) on 2 of CaSnF₆(01-12), with [1-3-1] along [01-1-1], in 61.0 Å² and 110 atoms; the film is strained by +3.9% and +2.6% in the plane and −5.6% along its normal", "values": {"electron_barrier_eV": 0.42, "hole_barrier_eV": 7.55, "work_of_separation_J_per_m2": 0.2, "shortest_distance_across_A": 2.53, "interface_dipole_eV": 0.74}, "standard_errors": {}, "definitions": {"electron_barrier_eV": "The substrate's conduction edge less the Fermi level.", "hole_barrier_eV": "The Fermi level less the substrate's valence edge.", "work_of_separation_J_per_m2": "The energy to part the interface into two relaxed slabs, with the film still strained.", "shortest_distance_across_A": "The shortest distance between an atom of the substrate and one of the film.", "interface_dipole_eV": "How far joining raises the film's levels against the substrate's, from where a common vacuum level puts them."}, "search": ["the learned potential PET-MAD, with D3's dispersion, relaxed 32 placings, and has a work of separation of 0.42 J/m² for this one", "CaSnF₆ ends, before relaxing and in one cell of its face, in F, F₂ at 1.2 Å, CaSn at 1.8 Å, F₂ at 2.4 Å (the cut goes through a plane of F₂, and leaves it partly filled, with F)"], "other_endings": [], "bonding": "shortest distance across 2.53 Å (In–F, the film's atom first); contacts within 1.17 times their covalent radii and 0.7 Å of both atoms' shortest: none", "structure": {"cell_A": [[0.0, 5.889, 0.0], [-10.353, 0.0, 0.0], [0.0, 0.0, 44.8]], "symbols": "F F F Ca Sn F F F F F F Ca Sn F F F F F F Ca Sn F F F F F F Ca Sn F F F F F F Ca Sn F F F F F F Ca Sn F F F F F F Ca Sn F F F F F F Ca Sn F F F F F F Ca Sn F F F F F F Ca Sn F F F In In In In In In In In In In In In In In In In In In In In In In In In In In In In In In", "substrate_atoms": 80, "positions_from_the_learned_potential_A": [[-1.66, 5.85, 6.54], [-3.41, 3.86, 7.65], [-4.14, 0.7, 7.72], [-5.11, 2.58, 8.34], [-2.53, 5.56, 8.22], [-0.99, 4.45, 8.85], [-1.74, 1.38, 8.88], [-3.29, 5.27, 10.03], [-4.36, 2.3, 10.39], [-0.8, 0.3, 11.57], [-1.59, 3.02, 11.58], [-2.59, 4.95, 12.17], [-5.18, 2.01, 12.17], [-3.58, 1.0, 12.76], [-4.38, 3.71, 12.76], [-0.79, 1.7, 13.95], [-1.79, 4.59, 14.24], [-3.39, 2.58, 15.43], [-4.18, 5.29, 15.44], [-5.18, 1.34, 16.03], [-2.59, 4.28, 16.03], [-0.99, 3.27, 16.62], [-1.79, 0.1, 16.62], [-3.38, 3.98, 17.81], [-4.38, 0.97, 18.11], [-0.8, 4.85, 19.3], [-1.6, 1.68, 19.3], [-2.59, 3.61, 19.89], [-5.18, 0.67, 19.89], [-3.74, 5.46, 20.76], [-4.27, 2.27, 20.61], [-0.92, 0.4, 21.63], [-1.48, 3.24, 21.93], [-2.94, 1.16, 23.28], [-3.66, 3.86, 23.38], [-4.75, 5.77, 23.29], [-2.02, 2.83, 23.79], [-0.42, 1.74, 24.21], [-1.12, 4.51, 24.35], [-2.67, 2.58, 25.63], [-6.84, 5.85, 6.54], [-8.59, 3.86, 7.65], [-9.32, 0.7, 7.72], [-10.29, 2.58, 8.34], [-7.7, 5.56, 8.22], [-6.17, 4.45, 8.85], [-6.91, 1.38, 8.88], [-8.47, 5.27, 10.03], [-9.54, 2.3, 10.39], [-5.98, 0.3, 11.57], [-6.76, 3.02, 11.58], [-7.76, 4.95, 12.17], [-10.35, 2.01, 12.17], [-8.76, 1.0, 12.76], [-9.55, 3.71, 12.76], [-5.97, 1.7, 13.95], [-6.97, 4.59, 14.24], [-8.57, 2.58, 15.43], [-9.36, 5.29, 15.44], [-10.35, 1.34, 16.03], [-7.76, 4.28, 16.03], [-6.17, 3.27, 16.62], [-6.96, 0.1, 16.62], [-8.56, 3.98, 17.81], [-9.56, 0.97, 18.11], [-5.98, 4.85, 19.3], [-6.77, 1.68, 19.3], [-7.76, 3.61, 19.89], [-10.35, 0.67, 19.89], [-8.92, 5.45, 20.78], [-9.44, 2.26, 20.62], [-6.09, 0.39, 21.64], [-6.69, 3.22, 21.96], [-8.1, 1.13, 23.35], [-8.86, 3.84, 23.4], [-9.92, 5.76, 23.26], [-7.21, 2.83, 23.83], [-5.6, 1.75, 24.25], [-6.3, 4.52, 24.36], [-7.85, 2.63, 25.67], [-10.16, 1.72, 38.26], [-1.55, 2.69, 35.64], [-10.2, 3.66, 33.14], [-10.35, 1.64, 30.67], [-9.96, 5.68, 28.06], [-3.26, 1.72, 38.26], [-5.0, 2.69, 35.64], [-3.3, 3.66, 33.14], [-3.46, 1.69, 30.62], [-3.06, 5.53, 28.13], [-1.53, 4.67, 38.26], [-3.28, 5.63, 35.64], [-1.57, 0.72, 33.14], [-1.42, 4.55, 30.63], [-1.87, 2.58, 27.9], [-6.71, 1.72, 38.26], [-8.45, 2.69, 35.64], [-6.75, 3.66, 33.14], [-6.96, 1.65, 30.56], [-6.48, 5.56, 27.95], [-4.98, 4.67, 38.26], [-6.73, 5.63, 35.64], [-5.02, 0.72, 33.14], [-4.94, 4.6, 30.64], [-5.31, 2.62, 27.98], [-8.44, 4.67, 38.26], [-10.18, 5.63, 35.64], [-8.47, 0.72, 33.14], [-8.33, 4.57, 30.6], [-8.91, 2.72, 27.89]], "relaxed_positions_A": [[-1.66, 5.85, 6.54], [-3.41, 3.86, 7.65], [-4.14, 0.7, 7.72], [-5.11, 2.58, 8.34], [-2.53, 5.56, 8.22], [-0.99, 4.45, 8.85], [-1.74, 1.38, 8.88], [-3.29, 5.27, 10.03], [-4.36, 2.3, 10.39], [-0.8, 0.3, 11.57], [-1.59, 3.02, 11.58], [-2.59, 4.95, 12.17], [-5.18, 2.01, 12.17], [-3.58, 1.0, 12.76], [-4.38, 3.71, 12.76], [-0.79, 1.7, 13.95], [-1.79, 4.59, 14.24], [-3.39, 2.58, 15.43], [-4.18, 5.29, 15.44], [-5.18, 1.34, 16.03], [-2.59, 4.28, 16.03], [-0.99, 3.27, 16.62], [-1.79, 0.1, 16.62], [-3.38, 3.98, 17.81], [-4.38, 0.97, 18.11], [-0.8, 4.85, 19.3], [-1.6, 1.68, 19.3], [-2.59, 3.61, 19.89], [-5.18, 0.67, 19.89], [-3.57, 5.55, 20.45], [-4.35, 2.36, 20.48], [-0.7, 0.35, 21.71], [-1.66, 3.23, 21.92], [-3.16, 1.21, 23.12], [-3.93, 4.0, 23.16], [-4.94, 5.89, 23.72], [-2.36, 2.92, 23.74], [-0.72, 1.93, 24.25], [-1.5, 4.62, 24.32], [-3.18, 2.62, 25.46], [-6.84, 5.85, 6.54], [-8.59, 3.86, 7.65], [-9.32, 0.7, 7.72], [-10.29, 2.58, 8.34], [-7.7, 5.56, 8.22], [-6.17, 4.45, 8.85], [-6.91, 1.38, 8.88], [-8.47, 5.27, 10.03], [-9.54, 2.3, 10.39], [-5.98, 0.3, 11.57], [-6.76, 3.02, 11.58], [-7.76, 4.95, 12.17], [-10.35, 2.01, 12.17], [-8.76, 1.0, 12.76], [-9.55, 3.71, 12.76], [-5.97, 1.7, 13.95], [-6.97, 4.59, 14.24], [-8.57, 2.58, 15.43], [-9.36, 5.29, 15.44], [-10.35, 1.34, 16.03], [-7.76, 4.28, 16.03], [-6.17, 3.27, 16.62], [-6.96, 0.1, 16.62], [-8.56, 3.98, 17.81], [-9.56, 0.97, 18.11], [-5.98, 4.85, 19.3], [-6.77, 1.68, 19.3], [-7.76, 3.61, 19.89], [-10.35, 0.67, 19.89], [-8.75, 5.55, 20.45], [-9.53, 2.36, 20.48], [-5.87, 0.35, 21.71], [-6.82, 3.23, 21.91], [-8.34, 1.21, 23.12], [-9.09, 4.01, 23.16], [-10.13, 5.9, 23.72], [-7.53, 2.92, 23.73], [-5.9, 1.92, 24.26], [-6.66, 4.61, 24.33], [-8.38, 2.61, 25.44], [-10.2, 1.77, 38.07], [-1.59, 2.74, 35.45], [-10.24, 3.71, 32.95], [-10.26, 1.63, 30.53], [-10.25, 5.56, 27.81], [-3.3, 1.77, 38.07], [-5.04, 2.74, 35.45], [-3.34, 3.71, 32.95], [-3.36, 1.69, 30.45], [-3.37, 5.61, 27.87], [-1.57, 4.72, 38.07], [-3.32, 5.68, 35.45], [-1.61, 0.77, 32.95], [-1.59, 4.61, 30.46], [-1.51, 2.61, 27.92], [-6.75, 1.77, 38.07], [-8.49, 2.74, 35.45], [-6.79, 3.71, 32.95], [-6.74, 1.67, 30.52], [-6.78, 5.59, 27.88], [-5.02, 4.72, 38.07], [-6.77, 5.68, 35.45], [-5.06, 0.77, 32.95], [-5.06, 4.59, 30.49], [-5.14, 2.66, 27.85], [-8.47, 4.72, 38.07], [-10.22, 5.68, 35.45], [-8.51, 0.77, 32.95], [-8.53, 4.64, 30.49], [-8.55, 2.62, 27.97]], "largest_force_eV_per_A": 0.031}, "notes_on_the_results": {"known_limit": "Against measurements of liquid metals on crystals with a gap, this method's works of separation did worse than predicting no change. They are those of ideal, clean faces, and can be many times the measured ones, above all on diamond, SiC and nitrides. Our DFT code often warns that a k-mesh, which is shifted off Γ, lacks the crystal's symmetry. For 107 bulk crystals with that warning, the HSE06 gaps were within 0.1 eV of VASP's. Its effect on the slabs is untested. ", "warnings": ["CaSnF₆'s bare levels, and so the dipole, are those of its partly filled plane, and may be far from a real surface's. So may the line-up, where the crystals hardly bond.", "Alone, the slab of CaSnF₆ has rearranged, moving an atom of F by 1.5 Å. Its bare levels are that slab's, and the work is measured against it.", "The calculated cell of In differs in shape from its measured one by over 5%, so the fit and the strains may not be the real crystal's."]}, "run_times": ["structure search with the learned potential PET-MAD and D3 (110 atoms): 252 s on 16 vCPUs (AMD EPYC).", "r²SCAN+rVV10 potentials and edges of a bulk crystal in our DFT code (8 atoms): 6 s on 16 vCPUs (AMD EPYC).", "HSE06 band edges of a bulk crystal in our DFT code (8 atoms): 7 s on 16 vCPUs (AMD EPYC).", "r²SCAN+rVV10 relaxation of a slab in our DFT code, 3 runs (30 to 110 atoms): 24 to 313 s each on 16 vCPUs (AMD EPYC).", "r²SCAN+rVV10 single point of a slab in our DFT code, 3 runs (30 to 110 atoms): 36 to 280 s each on 16 vCPUs (Intel Xeon)."]}